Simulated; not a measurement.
{"formula": "Ag8InGa2", "space_group": "C2/m", "property": "Bader charges", "method": {"name": "r²SCAN, with Bader's analysis of the density", "program": "our DFT code", "known_error": "In our tests on over 100 crystals, our DFT code's and VASP's mean charges of an element differed by 0.01 e in the median, and by about 0.3 e at most, in perchlorates, where our DFT code's match a calculation with all the electrons."}, "notes": ["Sites are numbered by element in the order of the structure's list, and are given only where an element's atoms differ by 0.05 e or more.", "A Bader charge is not an oxidation state: in a salt it's usually smaller, and in an alloy it also counts how the atoms share the space.", "Our own script averages the atoms' charges, and gives any maximum of the density on a bond between two like atoms of a non-metal or metalloid to those atoms.", "Electrons between the atoms, as in an electride, count as an atom's unless the density has a maximum there."], "structure": {"cell": {"a": 14.869, "b": 4.133, "c": 6.468, "beta": 105.25}, "sites": [["Ag", "4i", 0.0943, 0, 0.461], ["Ag", "4i", 0.183, 0, 0.9195], ["Ag", "4i", 0.3569, 0, 0.7961], ["Ag", "4i", 0.4518, 0, 0.2721], ["In", "2a", 0, 0, 0], ["Ga", "4i", 0.2761, 0, 0.3555]], "relaxed_in": "r²SCAN", "starting_structure": "a calculated one from the Alexandria database"}, "values": {"mean_charges_e": {"Ag": -0.11, "In": 0.44, "Ga": 0.23}, "charges_of_unlike_sites_e": {"Ag1": -0.09, "Ag2": -0.11, "Ag3": -0.15, "Ag4": -0.1}, "mean_basin_volumes_Å3": {"Ag": 17.8, "In": 18.2, "Ga": 15.7}}, "ground_state": {"method": "r²SCAN", "program": "our DFT code", "energy_above_hull_meV_per_atom": 21, "magnetic_order": "none"}, "run_times": {"this_property": ["Our DFT code, r²SCAN single point with Bader charges (11 atoms, 450 k-points): 15 s on 16 vCPUs (AMD EPYC)."]}}